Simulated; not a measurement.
{"material": "amorphous SiO₂/largely crystalline HfO₂ with an oxide layer of 75% Ta and 25% Y", "family": "dipole layers between amorphous silica and largely crystalline hafnia", "design": {"dopant": "Ta", "codopant": "Y", "share": 25}, "added_cations_1e14_per_cm2": {"Ta": 5.44, "Y": 1.81}, "method": "Learned potentials made this structure. NEP89 quenched the two films, and PET-MAD relaxed them, and then, with every mass set to 25 u, melted the middle of the stack at 5000 K, held it at 3200 K for 4.5 ps, cooled it to 1400 K in 9 ps and then to 100 K, and relaxed it. r²SCAN at 500 eV (PAW, Γ point, dipole correction) then relaxed it for up to 12 steps, towards 0.12 eV/Å. Atoms tagged 0 stayed where the potentials put them, and those tagged 2 moved as one body. The undoped stacks' and crystalline oxides' values were calculated beforehand in the DFT code, with the same PAW files. A threshold shift is the vacuum step of a blank, which is the same stack with a layer of HfO₂, less this stack's.", "check_against_measurements": "This method missed its check: for six elements, differences between mean shifts were 0.32 V off, where 0.25 was allowed and predicting no change gives 0.44. That supports a large change's direction, and not its size. The other quantities are unchecked. Measured with Y alone, in other stacks: −0.14 V for 0.1 nm of its oxide, and −0.22 V for 0.7 nm (Zheng et al., IEEE Transactions on Electron Devices, 2022).", "limits": "There is no silicon channel, gate metal or fixed charge, and the layer was put at the interface by hand. The potentials have no explicit long-range electrostatics. PET-MAD's energies favour large dipoles more than r²SCAN's do, so it probably exaggerates differences between layers. The slab's free faces can set its gap. The melt's height is fixed by an assumed volume for each oxide, which the added thickness mostly repeats.", "note": "This is one small glass. Its step scatters from glass to glass by 0.6 to 1.2 V, depending on the layer, so only the mean of many is a prediction. A state's shares are as the DFT code divides it among the atoms, and another division would give other shares.", "zero_of_the_shifts": "The blank only adds HfO₂ to HfO₂, which should shift nothing, yet its vacuum step lies 0.26 ± 0.05 V from that of the stack with no layer, for an unknown cause. So the zero of these shifts is unsure by about that much, and those from the blank were mostly more negative than the measured ones. This layer's mean shift is negative from the blank and positive from the stack with no layer, so the calculation doesn't show which way it moves a threshold.", "threshold_shift_of_all_cells_V": {"mean": -0.207, "standard_error": 0.069, "cells": 126, "mean_from_the_stack_with_no_layer": 0.056}, "r2SCAN": {"vacuum_step_hafnia_less_silica_eV": -1.917, "slab_gap_eV": 3.992, "highest_filled_state_shares": {"O": 0.95, "Si": 0.03, "Hf": 0.0, "Y": 0.01, "Ta": 0.0}, "lowest_empty_state_shares": {"O": 0.37, "Si": 0.0, "Hf": 0.13, "Y": 0.01, "Ta": 0.49}, "threshold_shift_V": 0.772, "largest_force_left_eV_per_angstrom": 0.103, "dopants": {"Ta": {"effective_coordination_number": 5.1, "oxygen_bond_angstrom": 1.944, "share_of_its_oxygens_on_Si": 0.28, "share_of_its_oxygens_on_Hf": 0.48}, "Y": {"effective_coordination_number": 5.73, "oxygen_bond_angstrom": 2.258, "share_of_its_oxygens_on_Si": 0.46, "share_of_its_oxygens_on_Hf": 0.54}}, "Si_O_Si_bridges": 43, "oxygens_on_one_Si": 10, "O_O_bonds": 0}, "structure_from_the_learned_potentials": {"cell_angstrom": [10.5, 10.5, 30.0], "elements": "O O O O O O O O O Si O O Si Si O Si Si Si O O O O O O O Si O O O O O Si O O O O O O O O O O Si Si Si O Si O O O Si O O O Si Si O O Si Si Si O Si O Si Si O O Si O Si Si O Hf O O Hf Hf Hf O O Hf Hf O O O O Hf O O O O Hf Hf Hf Hf Hf O O O O Hf Hf O O O Hf O Hf O O O Hf Hf O O Hf O O Hf O Hf O O O Hf Hf O O O O O O Hf O O O O O O O O O O Y Y O O O O Ta O Ta O O Ta O O Ta O O Ta O O O O Ta O O O", "tags": "01101110110101000101001000100111001000011100110111111101000100000100111121112212122111121122111111222112222212221121222222121221111122122212111111111111111111111111111111", "positions_angstrom": [[2.528, 2.356, 8.017], [2.752, 8.11, 11.301], [9.435, 0.747, 10.666], [9.384, 2.866, 5.744], [5.177, 1.956, 13.199], [0.867, 4.418, 11.748], [0.034, 0.141, 20.85], [5.701, 1.542, 8.403], [7.264, 2.22, 10.324], [1.656, 7.973, 10.152], [9.777, 0.232, 6.014], [0.686, 6.83, 10.724], [1.121, 2.605, 8.791], [7.959, 1.102, 11.251], [4.651, 5.591, 5.475], [5.046, 5.304, 8.629], [5.757, 1.38, 6.79], [9.922, 9.83, 10.007], [10.267, 6.33, 7.83], [7.866, 1.671, 12.769], [6.161, 8.542, 8.132], [0.676, 4.146, 8.635], [4.753, 8.406, 12.942], [8.3, 8.687, 6.463], [2.06, 7.514, 8.615], [2.782, 2.344, 6.399], [3.514, 0.09, 12.133], [6.246, 7.569, 5.689], [6.214, 5.723, 7.597], [9.217, 8.693, 10.922], [0.987, 9.466, 10.055], [10.356, 5.614, 11.342], [2.756, 3.814, 5.711], [6.211, 10.37, 6.315], [4.623, 1.934, 10.657], [10.495, 1.789, 7.95], [9.468, 9.701, 8.469], [2.093, 6.323, 6.306], [4.251, 1.66, 6.177], [4.775, 9.171, 10.285], [1.19, 2.23, 10.373], [6.899, 7.653, 10.468], [6.706, 8.83, 6.635], [8.045, 3.649, 6.331], [3.984, 9.071, 11.726], [6.499, 10.467, 14.35], [3.29, 5.213, 6.293], [7.643, 8.129, 12.929], [0.401, 2.261, 13.152], [4.758, 6.637, 9.487], [4.02, 1.621, 12.102], [5.568, 4.047, 9.483], [7.127, 10.197, 11.272], [9.566, 6.034, 12.699], [1.117, 7.121, 7.344], [6.608, 1.42, 13.777], [1.428, 1.684, 5.75], [7.371, 4.934, 5.503], [9.78, 4.975, 8.596], [1.28, 2.865, 11.886], [6.162, 5.963, 5.992], [6.855, 2.518, 6.354], [9.676, 9.382, 6.898], [8.59, 4.231, 7.771], [10.389, 1.69, 6.318], [5.62, 8.014, 9.553], [3.717, 4.89, 7.824], [0.492, 8.458, 6.653], [7.686, 8.669, 11.42], [9.327, 5.173, 10.144], [5.788, 2.465, 9.707], [9.532, 9.841, 15.73], [3.595, 9.034, 24.525], [2.957, 0.685, 17.384], [0.219, 2.624, 19.994], [6.534, 3.585, 17.324], [1.846, 2.633, 24.095], [1.846, 7.882, 24.093], [10.436, 4.056, 18.503], [7.098, 6.593, 24.461], [5.145, 2.911, 19.741], [3.595, 5.218, 22.994], [5.346, 7.881, 24.093], [8.655, 2.846, 18.67], [3.561, 6.745, 17.156], [2.422, 6.909, 14.964], [7.127, 5.726, 20.804], [0.099, 10.469, 22.994], [5.896, 8.236, 19.369], [1.312, 5.54, 16.85], [0.094, 3.784, 24.518], [5.345, 9.349, 22.705], [1.745, 1.269, 20.358], [5.407, 0.989, 20.161], [5.22, 6.697, 20.435], [10.471, 9.268, 19.113], [7.053, 4.084, 19.33], [1.1, 7.545, 18.47], [0.097, 6.594, 24.461], [3.597, 1.344, 24.467], [1.846, 4.098, 22.703], [7.223, 9.426, 18.28], [3.667, 4.118, 19.103], [8.848, 9.352, 22.701], [1.848, 1.371, 22.513], [8.849, 6.623, 22.507], [8.846, 2.631, 24.088], [0.097, 9.036, 24.519], [8.826, 1.509, 20.327], [7.093, 3.782, 24.514], [5.343, 1.37, 22.507], [7.097, 1.342, 24.458], [9.015, 6.662, 20.407], [1.738, 6.589, 20.306], [5.346, 6.62, 22.51], [8.076, 9.77, 16.459], [5.344, 2.632, 24.088], [8.845, 4.101, 22.7], [8.852, 1.373, 22.505], [0.095, 5.217, 22.993], [1.848, 6.62, 22.51], [7.096, 10.466, 22.992], [9.038, 0.202, 18.697], [3.596, 3.785, 24.521], [8.648, 8.162, 19.068], [7.095, 5.218, 22.993], [3.596, 10.467, 22.998], [3.481, 7.681, 19.762], [1.849, 1.204, 15.72], [8.868, 5.3, 18.86], [0.046, 5.419, 20.872], [3.573, 0.432, 20.915], [1.849, 9.346, 22.701], [8.847, 7.884, 24.089], [7.144, 0.112, 20.825], [3.596, 6.593, 24.465], [0.096, 1.343, 24.465], [5.344, 4.099, 22.698], [3.57, 5.392, 20.877], [7.096, 9.034, 24.518], [1.761, 4.849, 19.179], [6.591, 0.841, 18.383], [0.171, 7.946, 20.683], [1.535, 0.024, 18.78], [8.089, 1.741, 16.915], [6.059, 8.441, 14.58], [7.585, 6.786, 15.062], [4.579, 4.633, 14.852], [3.763, 4.087, 17.109], [2.799, 9.139, 16.812], [1.331, 7.498, 16.526], [4.316, 10.266, 18.572], [9.041, 7.224, 14.101], [10.306, 6.972, 15.498], [9.69, 0.95, 15.467], [4.193, 8.339, 17.96], [2.746, 2.243, 18.82], [7.4, 2.839, 20.8], [0.636, 2.373, 15.076], [10.264, 3.184, 16.635], [4.441, 1.662, 16.314], [2.876, 5.23, 15.689], [5.359, 5.361, 18.981], [9.572, 9.097, 14.314], [6.858, 2.466, 15.046], [0.117, 9.196, 16.79], [5.281, 3.26, 15.979], [2.807, 2.649, 12.379], [1.807, 3.88, 14.882], [5.75, 8.594, 16.895]]}, "structure_after_r2SCAN": {"cell_angstrom": [10.5, 10.5, 30.0], "elements": "O O O O O O O O O Si O O Si Si O Si Si Si O O O O O O O Si O O O O O Si O O O O O O O O O O Si Si Si O Si O O O Si O O O Si Si O O Si Si Si O Si O Si Si O O Si O Si Si O Hf O O Hf Hf Hf O O Hf Hf O O O O Hf O O O O Hf Hf Hf Hf Hf O O O O Hf Hf O O O Hf O Hf O O O Hf Hf O O Hf O O Hf O Hf O O O Hf Hf O O O O O O Hf O O O O O O O O O O Y Y O O O O Ta O Ta O O Ta O O Ta O O Ta O O O O Ta O O O", "tags": "01101110110101000101001000100111001000011100110111111101000100000100111121112212122111121122111111222112222212221121222222121221111122122212111111111111111111111111111111", "positions_angstrom": [[2.528, 2.356, 8.017], [2.778, 8.132, 11.311], [9.502, 0.733, 10.654], [9.384, 2.866, 5.744], [5.222, 1.947, 13.297], [0.958, 4.431, 11.699], [0.254, 0.09, 20.746], [5.701, 1.542, 8.403], [7.368, 2.222, 10.224], [1.692, 7.978, 10.151], [9.777, 0.232, 6.014], [0.728, 6.836, 10.723], [1.121, 2.605, 8.791], [8.008, 1.09, 11.172], [4.651, 5.591, 5.475], [5.046, 5.304, 8.629], [5.757, 1.38, 6.79], [9.968, 9.818, 9.99], [10.267, 6.33, 7.83], [7.889, 1.651, 12.685], [6.161, 8.542, 8.132], [0.676, 4.146, 8.635], [4.842, 8.372, 12.893], [8.3, 8.687, 6.463], [2.06, 7.514, 8.615], [2.782, 2.344, 6.399], [3.592, 0.085, 12.17], [6.246, 7.569, 5.689], [6.214, 5.723, 7.597], [9.27, 8.668, 10.893], [1.033, 9.474, 10.037], [10.412, 5.605, 11.32], [2.756, 3.814, 5.711], [6.211, 10.37, 6.315], [4.8, 1.898, 10.736], [10.495, 1.789, 7.95], [9.468, 9.701, 8.469], [2.093, 6.323, 6.306], [4.251, 1.66, 6.177], [4.802, 9.174, 10.276], [1.224, 2.219, 10.367], [6.923, 7.64, 10.451], [6.706, 8.83, 6.635], [8.045, 3.649, 6.331], [4.033, 9.068, 11.723], [6.591, 10.416, 14.304], [3.29, 5.213, 6.293], [7.723, 8.125, 12.889], [0.5, 2.305, 13.143], [4.763, 6.632, 9.497], [4.109, 1.613, 12.14], [5.574, 4.042, 9.479], [7.179, 10.183, 11.19], [9.631, 6.011, 12.682], [1.117, 7.121, 7.344], [6.695, 1.376, 13.75], [1.428, 1.684, 5.75], [7.371, 4.934, 5.503], [9.78, 4.975, 8.596], [1.362, 2.879, 11.86], [6.162, 5.963, 5.992], [6.855, 2.518, 6.354], [9.676, 9.382, 6.898], [8.59, 4.231, 7.771], [10.389, 1.69, 6.318], [5.634, 8.005, 9.549], [3.717, 4.89, 7.824], [0.492, 8.458, 6.653], [7.736, 8.658, 11.376], [9.351, 5.171, 10.152], [5.858, 2.47, 9.693], [9.726, 9.908, 15.634], [3.795, 8.998, 24.409], [3.185, 0.72, 17.288], [0.385, 2.589, 19.999], [6.764, 3.621, 17.207], [2.046, 2.597, 23.978], [2.047, 7.846, 23.976], [10.595, 4.018, 18.558], [7.298, 6.557, 24.345], [5.272, 2.931, 19.537], [3.795, 5.182, 22.878], [5.546, 7.846, 23.977], [8.832, 2.835, 18.652], [3.892, 6.809, 17.002], [2.714, 7.032, 14.823], [7.313, 5.639, 20.712], [0.3, 10.433, 22.878], [6.108, 8.22, 19.293], [1.624, 5.666, 16.681], [0.294, 3.748, 24.402], [5.545, 9.313, 22.589], [1.96, 1.246, 20.244], [5.679, 1.064, 20.106], [5.416, 6.673, 20.318], [10.7, 9.256, 18.995], [7.177, 4.03, 19.236], [1.374, 7.6, 18.33], [0.297, 6.558, 24.345], [3.797, 1.308, 24.351], [2.047, 4.062, 22.587], [7.439, 9.441, 18.223], [3.826, 4.156, 18.923], [9.048, 9.317, 22.585], [2.048, 1.335, 22.397], [9.049, 6.588, 22.39], [9.046, 2.595, 23.971], [0.297, 9.0, 24.402], [9.009, 1.44, 20.229], [7.293, 3.746, 24.398], [5.543, 1.334, 22.391], [7.297, 1.307, 24.342], [9.191, 6.642, 20.281], [1.942, 6.602, 20.168], [5.546, 6.585, 22.393], [8.293, 9.861, 16.408], [5.544, 2.596, 23.972], [9.046, 4.065, 22.583], [9.052, 1.337, 22.389], [0.296, 5.182, 22.876], [2.049, 6.584, 22.393], [7.296, 10.43, 22.876], [9.277, 0.198, 18.612], [3.796, 3.749, 24.404], [8.87, 8.154, 18.957], [7.295, 5.182, 22.876], [3.796, 10.431, 22.882], [3.691, 7.678, 19.666], [2.074, 1.268, 15.643], [9.032, 5.289, 18.768], [0.227, 5.382, 20.734], [3.801, 0.472, 20.808], [2.049, 9.31, 22.585], [9.048, 7.848, 23.973], [7.373, 0.001, 20.716], [3.796, 6.557, 24.348], [0.296, 1.307, 24.348], [5.544, 4.063, 22.582], [3.759, 5.371, 20.752], [7.297, 8.998, 24.402], [1.929, 4.897, 19.022], [6.846, 0.876, 18.34], [0.373, 7.901, 20.555], [1.773, 0.006, 18.688], [8.288, 1.758, 16.845], [6.153, 8.385, 14.525], [7.799, 6.868, 15.098], [4.852, 4.706, 14.724], [3.968, 4.152, 16.948], [3.048, 9.196, 16.699], [1.584, 7.58, 16.36], [4.556, 10.321, 18.48], [9.185, 7.284, 14.041], [10.575, 7.05, 15.324], [9.902, 1.021, 15.411], [4.434, 8.387, 17.877], [2.856, 2.295, 18.698], [7.388, 2.622, 20.65], [0.85, 2.45, 15.049], [10.538, 3.236, 16.648], [4.662, 1.727, 16.283], [3.127, 5.318, 15.513], [5.557, 5.368, 18.856], [9.699, 9.17, 14.214], [7.06, 2.42, 14.986], [0.335, 9.253, 16.663], [5.504, 3.306, 15.857], [2.897, 2.656, 12.33], [2.031, 3.944, 14.766], [6.007, 8.638, 16.843]]}, "run_times": ["melt and quench of 2 cells with the learned potential PET-MAD, 64 runs (170 atoms): 2,291 to 6,774 s each on 4 vCPUs (AMD EPYC, Intel Xeon).", "r²SCAN relaxation, 128 runs (170 atoms): 118 to 1,296 s each on 16 vCPUs (AMD EPYC, Intel Xeon).", "HSE06 single point, 4 runs (170 atoms): 442 to 1,157 s each on 16 vCPUs (AMD EPYC)."]}